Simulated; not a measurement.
{"formula": "HfSn", "space_group": "P2_13", "property": "Mössbauer parameters", "of": {"nucleus": "119Sn"}, "method": {"name": "r²SCAN", "program": "dft", "known_error": "In our tests its isomer shifts missed 27 measured ones by 0.12 mm/s on average, and its splittings were typically a quarter off, and too large for tin(II)."}, "notes": ["The parameters are for atoms at rest. Velocities are for the γ ray of 23.87 keV. The splitting has the sign of eQVzz, for the excited level's tabulated quadrupole moment Q of −132 mb (Stone, IAEA, INDC(NDS)-0833, 2021).", "The isomer shift is against CaSnO₃ or SnO₂, from the density at the nucleus by a straight line that is fitted to the measured shifts of 27 sites. How well it ranks similar crystals hasn't been tested.", "Spin–orbit coupling is left out, which can move the gradients at and beside Hf and Sn. In our tests it moved some heavy elements' by next to nothing, and Bi's in Bi₂Se₃ by over half."], "structure": {"cell": {"a": 5.643}, "sites": [["Hf", "4a", 0.107, 0.107, 0.107], ["Sn", "4a", 0.4066, 0.4066, 0.4066]], "relaxed_in": "r²SCAN", "starting_structure": "a measured one from the Crystallography Open Database"}, "values": {"sites": {"Sn": {"isomer_shift_mm_per_s": 1.87, "quadrupole_splitting_mm_per_s": 0.99, "Vzz_1e21_V_per_m2": -11.9, "asymmetry": 0, "Vzz_axis": "along ⟨111⟩ (towards a neighbouring Hf)"}}}, "ground_state": {"method": "r²SCAN", "program": "dft", "energy_above_hull_meV_per_atom": 98, "magnetic_order": "none"}, "notes_on_the_results": {"notes": ["By Löwdin's projections, Sn's valence shell holds 1.35 s and 2.90 p electrons, of which the p orbital along the axis of Vzz holds 1.04 electrons, and the two across it 0.93 each on average. These counts move charge from anions to cations, so they compare only between sites with like neighbours, and to about 0.03 electron. In our tests an imbalance of under 0.2 electron followed the gradient poorly. In a few test crystals an s electron was worth about +3.6 mm/s of shift, and a p electron −0.4."]}, "run_times": {"this_property": ["r²SCAN single point with electric field gradients (8 atoms, 2,662 k-points): 23 s on 16 vCPUs (AMD EPYC).", "r²SCAN single point with electric field gradients (8 atoms, 1,024 k-points): 33 s on 4 vCPUs (AMD EPYC).", "r²SCAN single point (8 atoms, 500 k-points): 29 s on 4 vCPUs (AMD EPYC).", "Together these used 10 vCPU-minutes."]}}